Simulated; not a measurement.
{"formula": "Y11Ta5O28", "space_group": "Pm", "property": "relaxed structure and formation energy", "method": {"name": "r²SCAN", "program": "dft", "known_error": "On oxides and halides in our tests, it missed measured formation enthalpies by 0.07 eV per atom and volumes by 1% on average. Its competing phases and elements may have used any of our builds. Put on one zero, their energies agreed within 0.13 meV per atom in nine of ten, but about one magnetic run in fifty ended in another state."}, "notes": ["A learned potential took the relaxation's first steps, and DFT finished it. No distortion of lower symmetry was looked for, except any that an order of spins or orbitals brings, so the crystal may be unstable against one.", "The values with spin–orbit coupling rest on a further run, with no atom moved. All the others leave it out.", "The hull is built from a list of measured and predicted phases of these elements, in the same method. Most of those were relaxed by a learned potential and then loosely by DFT, which in a few left the potential's cell as it was.", "In our tests the cohesive energies of 22 transition metals missed by 0.4 eV per atom on average, and a compound carries its elements' errors in proportion.", "A label such as Y1 counts that element's sites, in the structure's order.", "The formation energy is relative to hcp Y (ferromagnetic in r²SCAN, unlike the real metal; the moments lower that metal by about 40 meV per Y atom), bcc Ta and O₂ molecules.", "The relaxed crystal is itself among the listed phases, one from the Materials Project.", "The gap in r²SCAN is typically 20 to 30% too narrow, by our tests."], "values": {"formation_energy_eV_per_atom": -3.622, "energy_above_hull_meV_per_atom": 30, "cohesive_energy_eV_per_atom": 7.36, "band_gap_eV": 1.27, "gap_is_direct": false, "least_direct_gap_eV": 1.34, "density_g_per_cm3": 6.8, "volume_Å3_per_atom": 12.93, "magnetic_order": "none", "formation_energy_with_spin_orbit_eV_per_atom": -3.621, "band_gap_with_spin_orbit_eV": 1.2, "least_direct_gap_with_spin_orbit_eV": 1.23, "dimensions_of_bonding": 3, "is_polar": true, "nearest_neighbours_Å": {"Ta–O": 1.95, "Y–O": 2.16}, "neighbours": {"Y1, Y4, Y6 and Y7": "7 O at 2.16 to 2.59 Å", "Y2": "7 O at 2.22 to 2.43 Å", "Y3 and Y5": "7 O at 2.21 to 2.40 Å", "Y8": "7 O at 2.25 to 2.57 Å [1 more O at 3.17 Å]", "Y9": "8 O at 2.28 to 2.62 Å [YO₈ cube]", "Ta1": "7 O at 1.97 to 2.13 Å", "Ta2": "6 O at 1.97 to 2.20 Å [TaO₆ octahedron, uneven bonds, angles 68 to 117°]", "Ta3": "6 O at 1.95 to 2.03 Å [TaO₆ octahedron, angles 80 to 100°]", "O1, O5, O6 and O11": "4 Y at 2.16 to 2.32 Å", "O2, O4 and O12": "2 Ta at 1.98 to 2.12 Å (135 to 148° apart) and 2 Y at 2.39 to 2.58 Å", "O3 and O7": "4 Y at 2.23 to 2.31 Å", "O8": "3 Ta (2 at 2.02 and 1 at 2.09 Å) and 1 Y at 2.37 Å", "O9, O10, O16, O17, O19 and O20": "1 Ta at 1.95 to 2.03 Å and 3 Y at 2.26 to 2.57 Å", "O13": "1 Ta at 1.97 Å and 3 Y (1 at 2.22, 1 at 2.23 and 1 at 2.45 Å)", "O14": "1 Ta at 2.02 Å and 3 Y (1 at 2.26, 1 at 2.32 and 1 at 2.62 Å)", "O15": "2 Ta at 2.13 and 2.20 Å and 2 Y at 2.27 and 2.53 Å", "O18": "2 Ta at 1.96 and 2.05 Å (152° apart) and 1 Y at 2.59 Å"}, "shortest_distances_of_other_pairs_Å": {"Ta–Ta": 3.3, "Y–Y": 3.45, "Y–Ta": 3.46}, "lowest_mixture_of_other_formulas": [{"formula": "Y3TaO7", "space_group": "C222_1", "share_of_atoms": 0.8, "formation_energy_eV_per_atom": -3.715, "structure_is_from": "the Materials Project"}, {"formula": "YTaO4", "space_group": "P2/c", "share_of_atoms": 0.191, "formation_energy_eV_per_atom": -3.563, "structure_is_from": "the Materials Project"}, {"formula": "Ta", "space_group": "P-42_1m", "share_of_atoms": 0.009, "formation_energy_eV_per_atom": -0.01, "lies_below_the_elements_reference": true, "structure_is_from": "the Materials Project"}], "energy_above_that_mixture_meV_per_atom": 30}, "structure": {"cell": {"a": 7.394, "b": 7.376, "c": 10.431, "beta": 90.19}, "sites": [["Y", "1a", 0, 0, 0], ["Y", "1a", 0.0174, 0, 0.5163], ["Y", "1a", 0.4836, 0, 0.5114], ["Y", "1a", 0.5258, 0, 0.0007], ["Y", "1b", 0.027, 0.5, 0.9797], ["Y", "1b", 0.5172, 0.5, 0.4779], ["Y", "1b", 0.9973, 0.5, 0.4908], ["Y", "2c", 0.2364, 0.2426, 0.2493], ["Y", "2c", 0.7512, 0.2484, 0.7417], ["Ta", "1b", 0.4947, 0.5, 0.9709], ["Ta", "2c", 0.2505, 0.2763, 0.7312], ["Ta", "2c", 0.7576, 0.2517, 0.2418], ["O", "1a", 0.2478, 0, 0.3803], ["O", "1a", 0.2577, 0, 0.6757], ["O", "1a", 0.2678, 0, 0.1114], ["O", "1a", 0.7458, 0, 0.1688], ["O", "1a", 0.7597, 0, 0.8771], ["O", "1a", 0.7472, 0, 0.6119], ["O", "1b", 0.2503, 0.5, 0.3672], ["O", "1b", 0.2797, 0.5, 0.8408], ["O", "1b", 0.291, 0.5, 0.0921], ["O", "1b", 0.74, 0.5, 0.8832], ["O", "1b", 0.7522, 0.5, 0.6085], ["O", "1b", 0.7568, 0.5, 0.3126], ["O", "2c", 0.0341, 0.2641, 0.6205], ["O", "2c", 0.0592, 0.2324, 0.8656], ["O", "2c", 0.4666, 0.2455, 0.8756], ["O", "2c", 0.4649, 0.273, 0.6187], ["O", "2c", 0.5503, 0.2167, 0.3542], ["O", "2c", 0.5996, 0.3156, 0.0975], ["O", "2c", 0.9519, 0.2182, 0.3668], ["O", "2c", 0.9751, 0.2772, 0.1243]], "relaxed_in": "r²SCAN", "before_relaxation": {"source": "a calculated one from the Materials Project", "space_group": "Pm", "cell": {"a": 7.467, "b": 7.452, "c": 10.535, "beta": 90.44}, "sites": [["Y", "1a", 0, 0, 0], ["Y", "1a", 0.0284, 0, 0.5147], ["Y", "1a", 0.4944, 0, 0.5126], ["Y", "1a", 0.5251, 0, 0.0014], ["Y", "1b", 0.0259, 0.5, 0.9798], ["Y", "1b", 0.513, 0.5, 0.488], ["Y", "1b", 0.9966, 0.5, 0.483], ["Y", "2c", 0.2395, 0.2426, 0.2485], ["Y", "2c", 0.7654, 0.2479, 0.7419], ["Ta", "1b", 0.4915, 0.5, 0.9716], ["Ta", "2c", 0.2568, 0.2752, 0.7317], ["Ta", "2c", 0.7597, 0.2514, 0.2418], ["O", "1a", 0.2591, 0, 0.3795], ["O", "1a", 0.2627, 0, 0.6757], ["O", "1a", 0.2685, 0, 0.1113], ["O", "1a", 0.7448, 0, 0.1688], ["O", "1a", 0.7569, 0, 0.8771], ["O", "1a", 0.7616, 0, 0.6122], ["O", "1b", 0.2551, 0.5, 0.3664], ["O", "1b", 0.2719, 0.5, 0.8409], ["O", "1b", 0.2886, 0.5, 0.0924], ["O", "1b", 0.7372, 0.5, 0.8842], ["O", "1b", 0.7595, 0.5, 0.609], ["O", "1b", 0.7695, 0.5, 0.3096], ["O", "2c", 0.0456, 0.2691, 0.6171], ["O", "2c", 0.0549, 0.2314, 0.8623], ["O", "2c", 0.4592, 0.2467, 0.8811], ["O", "2c", 0.4756, 0.2673, 0.6241], ["O", "2c", 0.5595, 0.2193, 0.3589], ["O", "2c", 0.5972, 0.3167, 0.1008], ["O", "2c", 0.9587, 0.2153, 0.3653], ["O", "2c", 0.9768, 0.2753, 0.1231]]}}, "notes_on_the_results": {"notes": ["Through its 7 to 8 O, each Y shares edges with 3 to 9 Y and 1 to 4 Ta, and corners with 0 to 3 Y and 0 to 3 Ta. Through its 7 O, Ta1 shares edges with 5 Y and 2 Ta, and corners with 3 Y and 2 Ta. Through its 6 O, Ta2 shares edges with 5 Y and 1 Ta, and corners with 4 Y and 2 Ta (Ta–O–Ta 110 to 148°). Through its 6 O, Ta3 shares edges with 5 Y, and corners with 4 Y and 3 Ta (Ta–O–Ta 135 to 152°).", "Another structure of this formula, one from the Materials Project in space group P1, lies 9 meV per atom below the crystal. That structure has a formation energy of −3.631 eV per atom and 13.0 Å³ per atom, and is listed with 44 atoms in its primitive cell. On its own mesh of k-points, that structure's gap is 1.3 eV in r²SCAN.", "No lower state came from starting with parallel or opposed spins.", "The band gap is indirect, from the zone-boundary point k = (0.5, 0, −0.5) to Γ. The least direct gap lies at the zone-boundary point k = (0.5, 0, 0). Here k is in the reciprocal axes of the conventional cell."]}, "run_times": {"relaxation_and_ground_state": ["The learned potential PET-MAD, first guess at the structure, which DFT may not use (44 atoms): 24 s on 4 vCPUs (AMD EPYC).", "r²SCAN single point, 3 runs (44 atoms): from 16 s (12 k-points, spin-polarised, light settings) to 37 s (72 k-points) on 16 vCPUs (AMD EPYC), summing to 79 s.", "r²SCAN single point, 2 runs (44 atoms, 12 k-points): 27 s (light settings) and 33 s on 4 vCPUs (AMD EPYC).", "r²SCAN relaxation (44 atoms, 36 k-points, 11 steps): 67 s on 16 vCPUs (AMD EPYC).", "r²SCAN single point with band energies, 2 runs (44 atoms, 18 k-points): 32 s (bands at 25 k-points) and 46 s (bands at 54 k-points) on 16 vCPUs (AMD EPYC).", "r²SCAN+SOC single point with band energies (44 atoms, 12 k-points, bands at 12 k-points): 65 s on 16 vCPUs (AMD EPYC).", "Together these used 83 vCPU-minutes."]}}